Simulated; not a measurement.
{"title": "SiHCl(g) → SiHCl*, at an atom of a step's edge and the lower terrace's nearest (bare Si and bare C) on otherwise H-covered 4H-SiC(000-1) with bilayer steps", "sort": "addition to dangling bonds", "process": "epitaxy on 4H-SiC from the vapour, or its doping, pretreatment or contamination", "equation": "SiHCl(g) → SiHCl*", "surface": "H-covered 4H-SiC(000-1) with bilayer steps: the face that ends in C, with a strip of the top bilayer, four zigzag chains wide, that runs along ⟨11-20⟩ and repeats every eight. The slab is two atomic layers thinner between the strips. The site is at the edge that ends in atoms with one dangling bond each. At the other edge, a top atom of Si is bonded to the lower terrace, and one of C bears two H. The terraces are far narrower than an off-axis wafer's, and only one of the polytype's two sorts of bilayer is on top. Each dangling bond bears H, except at the reacting site. The site is an atom of a step's edge and the lower terrace's nearest (Si and C), which are bare. What it costs to uncover a site isn't counted. In the equation, * marks a group on the surface.", "molecules": ["chlorosilylene"], "series": [{"series": "addition to dangling bonds, as the reaction changes (crystal: 4H-SiC; face: (000-1) with bilayer steps; cover of the other sites: H; at an atom of a step's edge and the lower terrace's nearest (bare Si and bare C))", "what_changes": "the reaction", "here": "SiHCl(g) → SiHCl*"}, {"series": "addition to dangling bonds, as the face changes (reaction: SiHCl(g) → SiHCl*; crystal: 4H-SiC; cover of the other sites: H; site: an atom of a step's edge and the lower terrace's nearest)", "what_changes": "the face", "here": "(000-1) with bilayer steps, at an atom of a step's edge and the lower terrace's nearest (bare Si and bare C)"}, {"series": "addition to dangling bonds, as the site changes (reaction: SiHCl(g) → SiHCl*; crystal: 4H-SiC; face: (000-1) with bilayer steps; cover of the other sites: H)", "what_changes": "the site", "here": "at an atom of a step's edge and the lower terrace's nearest (bare Si and bare C)"}], "method": {"slab": "The slab has 6 atomic layers, and was built at the bulk's r²SCAN+rVV10 lattice constants. Its lowest two layers are held, as is the underside's ending of H. The top's reconstruction and cover were chosen, and weren't tested against others. For this record DFT relaxed all but the 96 held atoms of the slab's 230 (Si₈₀C₈₀H₇₀), in a periodic cell of 12.30 by 21.30 Å at 90° (2.62 nm²) that is 22.5 Å high.", "dft": "Plane-wave PAW DFT in our DFT code, with a cutoff of 510 eV (around which the plane waves fade out), the single k-point (0.25, 0.25), Gaussian smearing of 0.02 eV and a dipole correction. Each gas is one molecule in a box, at the same cutoff. Structures were converged on r²SCAN+rVV10's own forces, to 0.03 eV/Å unless a doubt says otherwise, by our optimiser, in which a learned potential only chooses the next point. Each energy is then a single point with a search for lower electronic states, magnetic ones included. The values in HSE06-D3(BJ), rev-vdW-DF2 and RPBE are such single points on r²SCAN+rVV10's structures, and not those methods' own minima or saddles. RPBE has no dispersion term, so can put a state that dispersion binds, as it does a large adsorbed molecule, far too high.", "search": "Paths were searched with the potential PET-MAD (PET-MAD-S 1.6, learned from r²SCAN without spin), with D3(BJ) added. From 1 choice of reacting atoms it relaxed 80 poses with the bonds half made, tried to climb from 2 of them to saddles, and drove the bonds from 10 other starts, and found 10 paths, repeats included. DFT puts this surface lowest with opposed spins on its two bare atoms, but the potential knows no spin and searched on the closed shell's structure, so a radical's route could have been missed. One of the lowest paths was then tried in DFT. A lower path, or another reaction altogether, may exist. Any barrier between the gas and the path's start wasn't searched for in DFT.", "zero_point_terms": "They are harmonic, from the vibrations of 13 atoms at and around the reacting bonds, with all the others held. Each is for r²SCAN+rVV10's own states, and needn't suit a method whose value is between others."}, "known_errors": ["This sort of step missed our check against measurements. Against the measured activation energy of acetylene's sticking on Si(001), with zero-point terms added and the lowest of our mechanisms, r²SCAN+rVV10 was 0.50 eV too low (311% of its size). On the same structures the error was 0.48 eV (302%) in HSE06-D3(BJ), 0.41 eV (255%) in rev-vdW-DF2, 0.01 eV (6%) in RPBE. An apparent activation energy of sticking is only a rough measure of the saddle's energy from the gas.", "In 94 random steps of this kind, a second search with two to four times the tries found a path more than 0.1 eV lower, or one with no barrier, in 6, where barriers averaged 1.0 eV. Six slower ones hadn't ended, and neither search can find a mechanism that wasn't among its routes.", "On our structures, mostly of non-metals, VASP's single points repeated 133 of r²SCAN+rVV10's barriers to 0.008 eV on average (1% of their mean size), and 159 reaction energies to 0.012 eV (1%). A finer k-mesh moved such values by under 0.01 eV on average (under 1%), and by 0.17 eV at most.", "Energies are electronic ones, extrapolated to no smearing, with no zero-point, thermal or entropy terms and no spin–orbit coupling. They hold for this slab and coverage, and the slab's size wasn't varied for this case."], "reacting_bonds": {"site_and_mechanism": "the Si atom bridges the two sites", "bonds_to_form": ["Si231–Si19", "Si231–C42"]}, "outcome": "No barrier was found along this path. DFT followed it downhill to the reacted state. It starts 0.63 eV below the reactants apart, with the gas's nearest atom 3.3 Å from one of the surface's.", "values": [{"quantity": "barrier from the path's start to its end", "definition": "No saddle was found, in r²SCAN+rVV10. The other methods didn't test that.", "eV": {"r²SCAN+rVV10": 0.0}}, {"quantity": "reaction energy", "definition": "The energy of the path's end less that of the reactants apart. It's negative where the step releases energy. The product is the minimum in which this path ends, and may not be the lowest.", "eV": {"r²SCAN+rVV10": -4.93, "HSE06-D3(BJ)": -5.35, "rev-vdW-DF2": -4.7, "RPBE": -3.94}, "agreement": "The slab's 3 methods with dispersion agree on the sign, and span 0.65 eV, or 13% of r²SCAN+rVV10's value. RPBE, without dispersion, has the same sign as r²SCAN+rVV10.", "zero_point_term_to_add_eV": {"r²SCAN+rVV10": 0.14}}], "states": {"about": "All of these are r²SCAN+rVV10's, unless a key names another method. An atom's number is its place in the cell, and a bonded neighbour is any atom within about 1.3 times the sum of the covalent radii, which at a saddle can be a mere contact. Energies count from the surface before the step, with any arriving gas far away. Stiff vibrations are the harmonic ones above 1300 cm⁻¹, of the atoms around the reacting bonds alone. Atoms' moments are Hirshfeld's. A slab's gap and edges are those of the whole thin slab at its k-points, surface states and underside included, so they aren't the material's own. Those points omit Γ, so they can overstate even the slab's gap, and serve only to compare states. Where a molecule has no bound empty level, its LUMO is a state of its box. The dipole is the whole cell's, and is positive where its positive end is on top.", "in_order": [{"state": "the surface before the step", "is": "a minimum", "stiff_vibrations_per_cm": [3015, 3017], "bonded_neighbours_Å": {"Si19": "C2 1.87, C47 1.87, C3 1.87", "C42": "Si75 1.83, Si74 1.84, Si70 1.84"}, "bader_charges_e": {"Si19": 2.2, "C42": -2.34}, "moments_muB": {"cell": 0.0, "C42": -0.54, "Si19": 0.52}, "gap_eV": {"r²SCAN+rVV10": 0.94, "HSE06-D3(BJ)": 1.42}, "band_edges_from_the_vacuum_eV": {"r²SCAN+rVV10": {"highest_filled": -3.8, "lowest_empty": -2.86}, "HSE06-D3(BJ)": {"highest_filled": -4.03, "lowest_empty": -2.61}}, "dipole_e_Å": 2.48}, {"state": "the arriving gas", "is": "a molecule of SiHCl", "stiff_vibrations_per_cm": [2000], "bonded_neighbours_Å": {"Si231": "H233 1.53, Cl232 2.08"}, "bader_charges_e": {"Si231": 1.45}, "homo_lumo_gap_eV": {"r²SCAN+rVV10": 2.43, "HSE06-D3(BJ)": 3.25}}, {"state": "the path's start", "is": "no minimum, but the point from which DFT's free relaxation began, as the potential's search placed it", "energy_eV": -0.63, "lengths_Å": {"Si231–Si19": 3.7, "Si231–C42": 4.63}}, {"state": "the path's end", "is": "a minimum", "energy_eV": -4.93, "lengths_Å": {"Si231–Si19": 2.5, "Si231–C42": 1.91}, "stiff_vibrations_per_cm": [2215, 3005, 3013], "bonded_neighbours_Å": {"Si19": "C2 1.87, C47 1.88, C3 1.91, Si231 2.50", "C42": "Si75 1.89, Si70 1.91, Si231 1.91, Si74 1.91", "Si231": "H233 1.48, C42 1.91, Cl232 2.11, Si19 2.50"}, "bader_charges_e": {"Si19": 2.24, "C42": -2.83, "Si231": 2.01, "sum over the atoms from the gas": 0.52}, "gap_eV": {"r²SCAN+rVV10": 3.25, "HSE06-D3(BJ)": 3.85}, "dipole_e_Å": 2.25}]}, "structures": {"about": "Positions in Å of the reacting groups and the atoms that hold them, with the vacuum along +z. The slab is periodic in its plane, so two bonded atoms may be printed a cell apart. The minima and saddles are r²SCAN+rVV10's.", "the path's start": "C2 4.59 9.71 13.14; C3 7.67 9.68 13.14; Si19 6.11 8.88 12.50; C42 4.61 6.22 10.47; C47 6.15 8.87 10.64; Si70 4.61 4.43 10.02; Si74 3.07 7.10 10.01; Si75 6.16 7.10 10.01; Si231 5.57 6.21 15.01; Cl232 3.69 5.65 15.82; H233 6.02 4.75 14.82", "the path's end": "C2 4.56 9.74 13.11; C3 7.61 9.62 13.12; Si19 6.03 8.76 12.48; C42 4.66 6.23 10.71; C47 6.13 8.88 10.60; Si70 4.63 4.45 10.03; Si74 3.10 7.11 10.04; Si75 6.17 7.12 9.97; Si231 5.26 6.38 12.51; Cl232 4.01 5.55 13.99; H233 6.38 5.44 12.75"}, "run_times": ["relaxations with the learned potential PET-MAD and D3(BJ) (230 atoms): 41 s on 8 vCPUs (Intel Xeon).", "r²SCAN+rVV10 relaxation in our DFT code, with the learned potential PET-MAD choosing the steps, 4 runs (230 to 233 atoms): 83 to 620 s each on 16 vCPUs (AMD EPYC).", "r²SCAN+rVV10 single point in our DFT code, with a search for lower electronic states, 6 runs (230 to 233 atoms): 181 to 418 s each on 16 vCPUs (AMD EPYC).", "search for the step's paths with the learned potential PET-MAD and D3(BJ) (233 atoms): 527 s on 16 vCPUs (AMD EPYC).", "r²SCAN+rVV10 relaxation of a molecule in our DFT code, with the learned potential PET-MAD choosing the steps (3 atoms): 22 s on 8 vCPUs (Intel Xeon).", "r²SCAN+rVV10 single point of a molecule in our DFT code, with a search for lower electronic states (3 atoms): 26 s on 8 vCPUs (AMD EPYC).", "r²SCAN+rVV10 search for saddles and their ends in our DFT code, with the learned potential PET-MAD choosing the steps (233 atoms): 900 s on 16 vCPUs (AMD EPYC).", "rev-vdW-DF2 single point of a molecule in our DFT code, with a search for lower electronic states (3 atoms): 26 s on 8 vCPUs (AMD EPYC).", "RPBE single point of a molecule in our DFT code, with a search for lower electronic states (3 atoms): 14 s on 8 vCPUs (AMD EPYC).", "HSE06-D3(BJ) single point of a molecule in our DFT code, with a search for lower electronic states (3 atoms): 21 s on 8 vCPUs (AMD EPYC).", "rev-vdW-DF2 single point in our DFT code, with a search for lower electronic states, 2 runs (230 to 233 atoms): 135 to 213 s each on 16 vCPUs (AMD EPYC).", "RPBE single point in our DFT code, with a search for lower electronic states, 2 runs (230 to 233 atoms): 86 to 167 s each on 16 vCPUs (AMD EPYC).", "HSE06-D3(BJ) single point in our DFT code, with a search for lower electronic states, 2 runs (230 to 233 atoms): 24 to 27 s each on one H200.", "r²SCAN+rVV10 force constants by finite differences in our DFT code, 2 runs (230 to 233 atoms): 1,254 to 3,460 s each on 16 vCPUs (AMD EPYC).", "r²SCAN+rVV10 force constants by finite differences in our DFT code (3 atoms): 46 s on 8 vCPUs (AMD EPYC)."]}